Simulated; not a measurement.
{"formula": "Fe2NiRuP2", "space_group": "Pmc2_1", "property": "electric field gradients and quadrupole couplings", "method": {"name": "r²SCAN", "program": "our DFT code", "known_error": "In our tests on 74 crystals, none a known magnet or with a U, 83 quadrupole couplings lay typically 10% from the measured ones, but small ones can be far off, and in four salts with nearly degenerate d orbitals Fe's Mössbauer splittings were mostly 1.6 to 3 times too large."}, "notes": ["The gradients are for atoms at rest. Vzz is the tensor's principal value of largest size. A coupling is the size of eQVzz/h, for the isotope's tabulated quadrupole moment Q (Stone, IAEA, INDC(NDS)-0833, 2021). A site's number counts its element's sites in the structure's order.", "The gradient at Ni is less sure than the known error says. In our repeats of gradients over 0.3 × 10²¹ V/m² that passed our other checks, our DFT code's and VASP's sizes differed by over a quarter at 17 of 48 sites of Ni and 12 of 44 of Ir, against 4% of all others.", "The gradients are those of the magnetic state, whose order, uneven filling of the orbitals or slight distortion can give a site a gradient or an asymmetry that the structure's symmetry forbids. Where it makes a site's atoms differ, the largest is given. An NQR line leaves out the hyperfine field of that order, which would split it.", "The remaining notes are on the crystal's structure and ground state.", "r²SCAN puts the magnetic metals Cr, Fe and Co too low in energy beside many of their compounds, so one that has been made can seem unstable, most of all where that element is among its competing phases.", "r²SCAN can give a metal moments that are too large, or that the real one lacks, and can choose the wrong order."], "values": {"sites": {"Fe1": {"Vzz_1e21_V_per_m2": -6.56, "asymmetry": 0.15}, "Fe2": {"Vzz_1e21_V_per_m2": -1.42, "asymmetry": 0.38}, "Ni": {"Vzz_1e21_V_per_m2": 1.73, "asymmetry": 0.46, "Vzz_axis": "towards a neighbouring P", "isotope": "61Ni", "quadrupole_coupling_size_MHz": 6.77, "highest_NQR_line_MHz": 3.5}, "Ru": {"Vzz_1e21_V_per_m2": 2.32, "asymmetry": 0.73, "isotope": "101Ru", "quadrupole_coupling_size_MHz": 25.9, "highest_NQR_line_MHz": 7.15}, "P1": {"Vzz_1e21_V_per_m2": 1.73, "asymmetry": 0.33}, "P2": {"Vzz_1e21_V_per_m2": 3.75, "asymmetry": 0.63}}}, "structure": {"cell": {"a": 3.569, "b": 6.604, "c": 5.783}, "sites": [["Fe", "2a", 0, 0.0739, 0], ["Fe", "2b", 0.5, 0.1815, 0.335], ["Ni", "2a", 0, 0.3194, 0.6068], ["Ru", "2b", 0.5, 0.408, 0.9427], ["P", "2a", 0, 0.3612, 0.2224], ["P", "2b", 0.5, 0.1254, 0.7081]], "relaxed_in": "r²SCAN", "starting_structure": "a calculated one from the Open Quantum Materials Database"}, "ground_state": {"method": "r²SCAN", "program": "our DFT code", "energy_above_hull_meV_per_atom": 22, "magnetic_order": "ferromagnetic"}, "notes_on_the_results": {"notes": ["By Löwdin's projections, Ni's d orbitals hold 8.89 electrons, and dxy + dx²−y² − (dxz + dyz)/2 − dz² is +0.06, with z along the axis of Vzz. These counts move charge from anions to cations, so they compare only between sites with like neighbours, and to about 0.03 electron. A positive imbalance makes Vzz more positive, but uneven p orbitals, which aren't counted, often outweigh it.", "At Fe1, Fe2, Ru, P1 and P2, a coarser mesh of k-points may change the gradient by up to a quarter, or by 0.04 × 10²¹ V/m² where it is small."]}, "run_times": {"this_property": ["Our DFT code, r²SCAN single point with electric field gradients, 2 runs (12 atoms, spin-polarised): 84 s (660 k-points) and 2.3 min (1,344 k-points) on 16 vCPUs (AMD EPYC).", "Our DFT code, r²SCAN single point (12 atoms, 660 k-points, spin-polarised): 2.2 min on 16 vCPUs (AMD EPYC).", "Together these used 94 vCPU-minutes."]}}